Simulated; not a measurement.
{"formula": "BaGa2TiO6", "space_group": "C2/c", "property": "effective masses", "method": {"name": "r²SCAN without spin–orbit coupling or phonons, as the bare bands' conductivity masses, averaged over each edge's carriers at 300 K", "program": "The DFT code and BoltzTraP2 26.3.1", "known_error": "We have no test on bands as narrow as its holes', whose masses depend strongly on the functional, and whose real carriers often hop as small polarons, while in our tests the electrons' masses of 12 semiconductors were 8% off HSE06's."}, "notes": ["A carrier's mass is the harmonic mean over directions.", "The distance to the next band is the least at one k-point, among the states within 0.1 eV of the edge.", "Coordinates of k are in the reciprocal axes of the conventional cell.", "The remaining notes are on the crystal's structure and ground state.", "In a wide-gap oxide of Ti, V, Nb, Ta, Mo or W, the gap in r²SCAN is typically 0 to 15% below the measured edge of absorption, by our tests."], "structure": {"cell": {"a": 11.454, "b": 9.607, "c": 6.612, "beta": 120.86}, "sites": [["Ba", "4e", 0, 0.1937, 0.25], ["Ga", "8f", 0.2049, 0.4463, 0.1604], ["Ti", "4e", 0, 0.8104, 0.25], ["O", "8f", 0.106, 0.2878, 0.0109], ["O", "8f", 0.1075, 0.0823, 0.6868], ["O", "8f", 0.1755, 0.4382, 0.4147]], "relaxed_in": "r²SCAN", "starting_structure": "a calculated one from the Alexandria database"}, "values": {"electron_mass_mₑ": 0.69, "electron_masses_by_direction_mₑ": {"at 3° from c": 0.49, "at 3° from the normal to the bc plane": 0.85, "along b": 0.87}, "electron_density_of_states_mass_mₑ": 0.7, "effective_density_of_conduction_states_at_300_K_per_cm3": 1.5e+19, "conduction_bottom_at": "Γ", "distance_to_the_next_conduction_band_eV": 0.88, "hole_mass_mₑ": 5.1, "hole_masses_by_direction_mₑ": {"normal to the bc plane": 2.6, "along c": 8.7, "along b": 11}, "hole_density_of_states_mass_mₑ": 5.1, "effective_density_of_valence_states_at_300_K_per_cm3": 2.9e+20, "valence_top_at": "zone-boundary point k = (1, 0, 0)", "distance_to_the_next_valence_band_eV": 0.04}, "ground_state": {"method": "r²SCAN", "program": "dft", "energy_above_hull_meV_per_atom": 132, "magnetic_order": "none"}, "run_times": {"this_property": ["r²SCAN single point with band energies, 5 runs (20 atoms, 32 k-points): from 11 s (bands at 55 k-points) to 22 s (bands at 320 k-points) on 16 vCPUs (AMD EPYC), summing to 84 s.", "BoltzTraP2, band interpolation and Boltzmann transport (20 atoms, 6 bands, 489 irreducible k-points): 5 s on 4 vCPUs (AMD EPYC).", "Together these used 23 vCPU-minutes."]}}